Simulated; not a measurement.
{"formula": "Bi4MnS7", "space_group": "C2/m", "property": "relaxed structure and formation energy", "method": {"name": "r²SCAN", "program": "dft", "known_error": "On compounds other than oxides and halides in our tests, it missed measured formation enthalpies by 0.06 eV per atom and volumes by 1.6% on average. Its competing phases and elements may have used one too. Put on one zero, their energies agreed within 0.13 meV per atom in nine of ten, but about one magnetic run in fifty ended in another state."}, "notes": ["A learned potential took the relaxation's first steps, and DFT finished it. No distortion of lower symmetry was looked for, except any that an order of spins or orbitals brings, so the crystal may be unstable against one.", "The values with spin–orbit coupling rest on a further run, with no atom moved and the spins started along c. All the others leave it out. In our tests on four compounds of Pb, formation energies lay 0.12 eV per atom below measured enthalpies on average without the coupling, and 0.03 below with it.", "The hull is built from a list of measured and predicted phases of these elements, in the same method. Most of those were relaxed by a learned potential and then loosely by DFT, which in a few left the potential's cell as it was.", "In our tests the cohesive energies of 22 transition metals missed by 0.4 eV per atom on average, and a compound carries its elements' errors in proportion.", "Without spin–orbit coupling, which lowers free atoms of Tl, Pb, Bi and Po, the cohesive energy is too high.", "A label such as Bi1 counts that element's sites, in the structure's order.", "Our list of phases has no other structure of this formula, so none was compared.", "A non-collinear magnetic order, of which none was calculated, may be lower.", "Its gap is called direct or indirect in the zone of the magnetic cell, which is twice as large as the crystal's primitive cell and folds its bands.", "Its two gaps alone don't show whether spin–orbit coupling has inverted the bands.", "Without spin–orbit coupling, the gap in r²SCAN of a compound of Pb, Bi or Po can be far wider than the real one, as it is in PbTe and Bi₂Te₃.", "With spin–orbit coupling a gap in r²SCAN is usually too narrow, unless the bands are inverted, so it needn't be nearer the real one than the gap without.", "r²SCAN can choose the wrong magnetic order, or give one to a crystal that really has none."], "structure": {"cell": {"a": 12.923, "b": 3.978, "c": 11.99, "beta": 104.75}, "sites": [["Bi", "4i", 0.1204, 0, 0.4257], ["Bi", "4i", 0.3198, 0, 0.1595], ["Mn", "2a", 0, 0, 0], ["S", "2d", 0, 0.5, 0.5], ["S", "4i", 0.0317, 0, 0.8051], ["S", "4i", 0.2566, 0, 0.6403], ["S", "4i", 0.3516, 0, 0.9524]], "relaxed_in": "r²SCAN", "before_relaxation": {"source": "a measured one from the Crystallography Open Database", "space_group": "C2/m", "cell": {"a": 12.916, "b": 3.97, "c": 11.831, "beta": 104.76}, "sites": [["Bi", "4i", 0.1216, 0, 0.4277], ["Bi", "4i", 0.3212, 0, 0.1626], ["Mn", "2a", 0, 0, 0], ["S", "2d", 0, 0.5, 0.5], ["S", "4i", 0.031, 0, 0.8005], ["S", "4i", 0.2574, 0, 0.6441], ["S", "4i", 0.351, 0, 0.9527]]}}, "values": {"formation_energy_eV_per_atom": -0.536, "energy_above_hull_meV_per_atom": 7, "cohesive_energy_eV_per_atom": 3.29, "band_gap_eV": 1.08, "gap_is_direct": false, "least_direct_gap_eV": 1.19, "density_g_per_cm3": 6.21, "volume_Å3_per_atom": 24.83, "magnetic_order": "antiferromagnetic", "kind_of_order_is_decided_in_this_method": true, "net_moment_μB_per_formula_unit": 0.0, "formation_energy_with_spin_orbit_eV_per_atom": -0.428, "band_gap_with_spin_orbit_eV": 0.39, "dimensions_of_bonding": 3, "is_polar": false, "nearest_neighbours_Å": {"Mn–S": 2.47, "Bi–S": 2.62}, "neighbours": {"Bi1": "6 S at 2.72 to 2.96 Å [BiS₆ octahedron]", "Bi2": "5 S (1 at 2.62, 2 at 2.72 and 2 at 3.02 Å) [2 more S at 3.45 Å]", "Mn": "6 S (2 at 2.47 and 4 at 2.72 Å) [MnS₆ octahedron, angles 85 to 95°]", "S1": "4 Bi at 2.81 Å", "S2": "1 Mn at 2.47 Å and 3 Bi (2 at 2.72 and 1 at 2.96 Å)", "S3": "3 Bi (1 at 2.72 and 2 at 2.78 Å)", "S4": "3 Bi (1 at 2.62 and 2 at 3.02 Å) and 2 Mn at 2.72 Å"}, "shortest_distances_of_other_pairs_Å": {"Bi–Bi": 3.91, "Bi–Mn": 3.91, "Mn–Mn": 3.98}, "lowest_mixture_of_other_formulas": [{"formula": "Bi2S3", "space_group": "Pnma", "share_of_atoms": 0.833, "formation_energy_eV_per_atom": -0.427, "structure_is_from": "the Materials Project"}, {"formula": "MnS", "space_group": "F-43m", "share_of_atoms": 0.167, "formation_energy_eV_per_atom": -1.12, "structure_is_from": "the Materials Project"}], "energy_above_that_mixture_meV_per_atom": 7}, "measured": ["Measured at an unlisted temperature: a = 12.916 Å, b = 3.970 Å, c = 11.831 Å and β = 104.76° (Luo et al., Crystal Growth & Design, 2013; COD 4508260). The relaxed volume is 1.6% larger. In the measured cell, the relaxed fractional coordinates put every atom within 0.06 Å of its measured place.", "Measured: volume 24.44 Å³/atom (293 K, diffraction)."], "notes_on_the_results": {"notes": ["Through its 6 S, Bi1 shares edges with 5 Bi, and corners with 4 Bi (Bi–S–Bi 115 to 180°) and 1 Mn. Through its 5 S, Bi2 shares edges with 4 Bi and 3 Mn, and corners with 2 Bi (Bi–S–Bi 115°) and 2 Mn. Through its 6 S, Mn shares edges with 6 Bi and 2 Mn, and corners with 6 Bi.", "The formation energy is relative to rhombohedral Bi, antiferromagnetic δ-Mn (lower in r²SCAN than its usual form) and orthorhombic S₈.", "The MnS in the mixture lies 45 meV per atom below its usual form, which is in space group Fm-3m (COD 9008675).", "The relaxed crystal is itself among the listed phases, one from the Materials Project, and the Materials Project or the COD lists a sample in its space group."]}, "run_times": {"relaxation_and_ground_state": ["r²SCAN single point (12 atoms, 36 k-points, spin-polarised): 8 s on 4 vCPUs (Intel Xeon 6975P-C).", "r²SCAN single point, 13 runs (spin-polarised): from 6 s (12 atoms, 96 k-points, light settings) to 23 s (24 atoms, 90 k-points) on 16 vCPUs, summing to 2.1 min.", "r²SCAN relaxation (12 atoms, 80 k-points, spin-polarised, 8 steps): 30 s on 16 vCPUs (Intel Xeon).", "r²SCAN single point with band energies, 3 runs (24 atoms, spin-polarised): from 19 s (12 k-points, bands at 12 k-points) to 47 s (90 k-points, bands at 95 k-points) on 16 vCPUs (AMD EPYC), summing to 1.8 min.", "r²SCAN+SOC single point with band energies, 2 runs (24 atoms, 12 k-points): 4.3 min (bands at 12 k-points) and 39 min (with a search for the band edges over many further k-points) on 16 vCPUs (AMD EPYC).", "Together these used 13 vCPU-hours."]}}